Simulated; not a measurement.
{"formula": "Li2Pb3USe6", "space_group": "C2/m", "property": "relaxed structure and formation energy", "method": {"name": "r²SCAN+rVV10", "program": "dft", "known_error": "On compounds of Pa to Cm in our tests, with or without rVV10, it missed over 50 measured formation enthalpies by 0.07 to 0.08 eV per atom and 147 volumes by 2.2% on average. Its competing phases and elements may have used any of our builds. Put on one zero, their energies agreed within 0.13 meV per atom in nine of ten, but about one magnetic run in fifty ended in another state."}, "notes": ["A learned potential took the relaxation's first steps, and DFT finished it. No distortion of lower symmetry was looked for, except any that an order of spins or orbitals brings, so the crystal may be unstable against one.", "The values with spin–orbit coupling rest on a further run, with no atom moved and the spins started along c. All the others leave it out. With Pa to Cm we haven't tested the coupling's effect on the formation energy against measurement, and it can differ much between functionals and between programs.", "The hull is built from a list of measured and predicted phases of these elements, in the same method. Most of those were relaxed by a learned potential and then loosely by DFT, which in a few left the potential's cell as it was.", "In our tests the cohesive energies of Th to Cm missed by up to 1 eV per atom.", "Without spin–orbit coupling, which lowers free atoms of Tl, Pb, Bi and Po, the cohesive energy is too high.", "A label such as Pb1 counts that element's sites, in the structure's order.", "The formation energy is relative to bcc Li, fcc Pb, α-U and trigonal Se.", "Our list of phases has no other structure of this formula, so none was compared.", "A partly filled 5f shell has several states in r²SCAN, and a calculation can end in one that is up to 0.1 eV per atom above the lowest, with another gap and another ranking of the magnetic orders.", "The moments on uranium are the spins alone, without the orbital moment, which opposes the spin and is usually as large or larger. The real moments on uranium, and their order, may be quite different, or they may vanish.", "Uranium has no stable isotope, so this crystal is radioactive.", "Its gap is called direct or indirect in the zone of the magnetic cell, which is twice as large as the crystal's primitive cell and folds its bands. r²SCAN puts the filled 5f levels of uranium too high and the empty ones too low, so the real gap may be much wider than r²SCAN's.", "r²SCAN+rVV10 can choose the wrong magnetic order, or give one to a crystal that really has none."], "caution": "Some of these results are doubtful; see the notes after them.", "structure": {"cell": {"a": 7.18, "b": 12.425, "c": 7.395, "beta": 108.55}, "sites": [["Li", "4g", 0, 0.172, 0], ["Pb", "2c", 0, 0, 0.5], ["Pb", "4h", 0, 0.3343, 0.5], ["U", "2b", 0, 0.5, 0], ["Se", "4i", 0.2521, 0, 0.2367], ["Se", "8j", 0.2394, 0.337, 0.2234]], "relaxed_in": "r²SCAN+rVV10", "before_relaxation": {"source": "a calculated one from the Alexandria database", "space_group": "C2/m", "cell": {"a": 7.247, "b": 12.566, "c": 7.423, "beta": 108.56}, "sites": [["Li", "4g", 0, 0.1741, 0], ["Pb", "2c", 0, 0, 0.5], ["Pb", "4h", 0, 0.3346, 0.5], ["U", "2b", 0, 0.5, 0], ["Se", "4i", 0.2536, 0, 0.2352], ["Se", "8j", 0.2382, 0.3378, 0.2207]]}}, "values": {"formation_energy_eV_per_atom": -1.06, "energy_above_hull_meV_per_atom": 24, "cohesive_energy_eV_per_atom": 3.96, "band_gap_eV": 0.75, "gap_is_direct": false, "least_direct_gap_eV": 0.91, "density_g_per_cm3": 7.15, "volume_Å3_per_atom": 26.06, "magnetic_order": "antiferromagnetic", "kind_of_order_is_decided_in_this_method": false, "net_moment_μB_per_formula_unit": 0.0, "formation_energy_with_spin_orbit_eV_per_atom": -1.003, "band_gap_with_spin_orbit_eV": 0.67, "dimensions_of_bonding": 3, "is_polar": false, "nearest_neighbours_Å": {"U–Se": 2.82, "Li–Se": 2.84, "Pb–Se": 3.0}, "neighbours": {"Li": "6 Se (2 at 2.84, 2 at 2.87 and 2 at 2.98 Å) [LiSe₆ octahedron, angles 86 to 94°]", "Pb1": "6 Se (2 at 3.05 and 4 at 3.06 Å) [PbSe₆ octahedron, angles 83 to 97°]", "Pb2": "6 Se (2 at 3.00, 2 at 3.06 and 2 at 3.13 Å) [PbSe₆ octahedron, angles 84 to 96°]", "U": "6 Se (4 at 2.82 and 2 at 2.87 Å) [USe₆ octahedron]", "Se1": "1 U at 2.87 Å, 2 Li at 2.98 Å and 3 Pb (2 at 3.00 and 1 at 3.05 Å)", "Se2": "1 U at 2.82 Å, 2 Li at 2.84 and 2.87 Å and 3 Pb (2 at 3.06 and 1 at 3.13 Å)"}, "lowest_mixture_of_other_formulas": [{"formula": "PbSe", "space_group": "Fm-3m", "share_of_atoms": 0.5, "formation_energy_eV_per_atom": -0.669, "structure_is_from": "the Materials Project"}, {"formula": "Li2USe3", "space_group": "C2/m", "share_of_atoms": 0.5, "formation_energy_eV_per_atom": -1.497, "structure_is_by_analogy": true}], "energy_above_that_mixture_meV_per_atom": 24}, "notes_on_the_results": {"notes": ["Through its 6 Se, Li shares edges with 3 Li, 6 Pb and 3 U, and corners with 6 Pb. Through its 6 Se, each Pb shares edges with 4 Li, 6 Pb and 2 U, and corners with 4 Li and 2 U. Through its 6 Se, U shares edges with 6 Li and 6 Pb, and corners with 6 Pb.", "The magnetic order is undecided, since the lowest states are too close to rank with confidence. The spins lie 7.2 Å or more apart and hardly couple, so they would be paramagnetic at all but the lowest temperatures.", "The gap depends on the order: in r²SCAN+rVV10 and on the same k-points, another state, with a net moment of 2.0 μB per formula unit, has a gap that is 0.23 eV narrower.", "Spin–orbit coupling changes the gap by at most a third, and on average narrows the direct gaps by under a third of the least one, so the bands are taken not to be inverted by it. Its band edges weren't searched for again with spin–orbit coupling, so its gap with that may be too wide."]}, "run_times": {"relaxation_and_ground_state": ["The learned potential PET-OMat, first guess at the structure, which DFT may not use (12 atoms): 7 s on 4 vCPUs (Intel Xeon).", "r²SCAN+rVV10 single point, 2 runs (12 atoms): 21 s (63 k-points, light settings) and 23 s (40 k-points, spin-polarised) on 4 vCPUs (Intel Xeon).", "r²SCAN+rVV10 single point, 11 runs (spin-polarised): from 10 s (12 atoms, 4×4×4 k-mesh, light settings) to 48 s (12 atoms, 192 k-points) on 16 vCPUs (Intel Xeon), summing to 4.1 min.", "r²SCAN+rVV10 relaxation (12 atoms, 4×4×4 k-mesh, spin-polarised, 8 steps): 4.1 min on 16 vCPUs (Intel Xeon).", "r²SCAN+rVV10 single point with band energies, 3 runs (24 atoms, spin-polarised): from 17 s (24 k-points, bands at 11 k-points) to 76 s (80 k-points, bands at 77 k-points) on 16 vCPUs (Intel Xeon), summing to 2.4 min.", "r²SCAN+rVV10+SOC single point with band energies (24 atoms, 24 k-points, bands at 11 k-points): 2.4 min on 16 vCPUs (Intel Xeon).", "Together these used 3.5 vCPU-hours."]}}